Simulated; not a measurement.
{"formula": "IrPTe", "space_group": "Pbca", "property": "point defect", "of": {"defect": "C on P's site"}, "method": {"name": "r²SCAN supercell at one k-point, searched from several starting structures in PBEsol, corrected for its size, and set against HSE06's band edges", "program": "VASP 6.6.1, with our DFT code for the band edges and the permittivity, and pydefect 0.10.1 for the correction", "known_error": "Twenty-four acceptors' levels were 0.26 eV from measured ones on average, and mostly too deep; formation energies were 0.5 eV off for Schottky and Frenkel pairs, nearly all in halides, and a like calculation of neutral oxygen vacancies was 0.8 eV off."}, "notes": ["Charges from +1 to −1 were calculated, in a supercell of 96 atoms whose images lie 12.2 Å apart. There, at one mean-value k-point, away from Γ, VASP relaxed nine defect structures with PBEsol, and then, with r²SCAN, the best at each charge that the defect held. A relaxation stops, often at its first step in the second functional, once it is predicted to gain under 4 meV more in the first or 8 meV in the second, and that gain is counted. One that runs out of steps may have up to 50 meV left. The size correction (after Kumagai and Oba) uses a static permittivity of 20 to 24 by axis.", "This method has missed carriers that trap themselves on low-spin Co in its oxides, so it may miss one on Ir here, and a level near a band edge may in truth be deeper.", "Only the nearest neighbours are listed, so longer bonds may be left out.", "The remaining notes are on the crystal's structure and ground state.", "A real form can lie above another if it is made at high pressure or temperature. DFT can also misrank two forms, as r²SCAN puts rutile above anatase, and hcp Co above bcc."], "caution": "Some of these results are doubtful; see the notes after them.", "structure": {"cell": {"a": 6.069, "b": 6.089, "c": 12.305}, "sites": [["Ir", "8c", 0.0209, 0.174, 0.1418], ["P", "8c", 0.123, 0.5455, 0.1898], ["Te", "8c", 0.1197, 0.2112, 0.9271]], "relaxed_in": "r²SCAN", "starting_structure": "a calculated one from the Materials Project"}, "values": {"host_band_gap_eV": 1.53, "stable_charges": [0, -1], "further_charges_may_be_stable": true, "transition_levels": [{"charges": "0/-1", "above_valence_band_eV": null, "below_conduction_band_eV": null}], "formation_energy_with_fermi_level_at_valence_band_top_eV": {"0": null, "-1": 4.03}, "formation_energy_with_fermi_level_in_mid_gap_eV": 3.27, "growth_for_these_energies": {"favours_the_defect": "most", "chemical_potentials_from_elements_at_0_K_eV": {"C": 0.0, "P": -1.18}, "in_equilibrium_with": ["the phases into which the crystal would decompose, in its place", "elemental C", "solid IrP₂ from the Materials Project", "solid Ir₂P from the Materials Project"]}, "unpaired_electrons": {"0": 1, "-1": 0}}, "ground_state": {"method": "r²SCAN", "program": "our DFT code", "energy_above_hull_meV_per_atom": 36, "magnetic_order": "none"}, "notes_on_the_results": {"notes": ["Aligned by the mean electrostatic potential, HSE06's valence-band top lies 0.38 eV below r²SCAN's, and its conduction-band bottom 0.10 eV above r²SCAN's, whose gap is 1.05 eV with the supercell's settings. These values leave out spin–orbit coupling, which hardly changes the ground state's gap. Unless it is said below, a deep level stays put while those edges move, so its depth changes by that edge's shift.", "It isn't clear whether one of its orbitals shifts with a band edge from r²SCAN to HSE06, which leaves its donor level (between 1.03 and 1.53 eV below the conduction-band bottom) and its acceptor level (between 0.05 and 0.50 eV above the valence-band top) unsettled.", "At a charge of −1, it has 3 Ir at 2.26 to 2.37 Å and 1 Te at 2.30 Å, where P had 3 Ir at 2.37 to 2.42 Å and 1 Te at 2.54 Å. At a charge of 0, with one unpaired electron and 59% of the atoms' spin on three Ir, one C and one Te, it has 2 Ir at 2.14 to 2.19 Å and 1 Te at 2.31 Å, where P had 3 Ir at 2.37 to 2.42 Å and 1 Te at 2.54 Å (of which 1 Ir is now 2.68 Å away), and lies 0.3 Å off the site.", "These energies put the crystal 36 meV per atom above its competing phases of other formulas, so it is taken as level with them, which narrows the chemical potentials' range or fixes them.", "At a charge of 0 the defect can capture an electron from the conduction-band bottom, which frees 1.11 eV. Its luminescence isn't settled, since its level (0/−1) turns on whether one of its orbitals moves with a band edge, which is in doubt, so these numbers are only for information. The atoms then move, by 2.5 amu^½ Å in mass-weighted distance, and give 0.35 eV to phonons, so the emission peaks at 0.76 eV. By the forces that set off that motion, the phonons' mean energy is 34 meV, and so the Huang–Rhys factor is 10. That makes the band 0.25 eV wide at half its height in the cold, and 0.34 eV at 300 K. The two states' parabolas cross 0.42 eV up, which is the classical barrier to capture without light. Any error in HSE06's gap passes into these energies.", "These numbers aren't settled, and are only for information. With the Fermi level at the valence-band top, the formation energy came out at 3.78 eV at a charge of +1 and 3.61 eV at 0. Counted from the valence-band top, the runs put the level (0/−1) at 0.42 eV.", "The remaining notes are on the crystal's structure and ground state.", "Another structure of this formula, one built by analogy with a form of IrAsTe, in space group P2_13, lies 28 meV per atom below the crystal.", "Without spin–orbit coupling, a narrow gap in r²SCAN of a compound of Sb, Te, Hg or Tl can be too wide as well as too narrow."]}, "run_times": {"this_property": ["Our DFT code, r²SCAN single point (24 atoms, 24 k-points): 15 s on 4 vCPUs (AMD EPYC).", "Our DFT code, HSE06 single point with band energies (24 atoms, 75 k-points, bands at 4 k-points): 6.2 min on 32 vCPUs (AMD EPYC).", "Our DFT code, r²SCAN single point with band energies (24 atoms, 75 k-points, bands at 4 k-points): 10 s on 16 vCPUs (AMD EPYC).", "Our DFT code, r²SCAN DFPT Γ-point phonons, permittivity and Born charges with their ground state (24 atoms, 48 k-points, further k-points of its own for the field's response): 3.3 min on 16 vCPUs (AMD EPYC).", "pydefect, finite-size charge corrections, 10 runs: 2 to 3 s each on 4 vCPUs, summing to 23 s.", "Its runs, timed or not, include those on the perfect crystal, and any on an element, but not those behind its hull of competing phases."]}}